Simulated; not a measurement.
{"formula": "CoRh2", "space_group": "P-3m1", "property": "magnetic ground state among collinear orders", "method": {"name": "r²SCAN", "program": "dft", "known_error": "On metals of V to Ni other than oxides and halides in our tests, it told rightly whether a magnet has a net moment or is an antiferromagnet in 82 of 96, made strong magnets' net moments 14% too large on average, and gave moments to 13 of 22 that have no magnetic order. Its competing phases and elements may have used any of our builds. Put on one zero, their energies agreed within 0.13 meV per atom in nine of ten, but about one magnetic run in fifty ended in another state."}, "notes": ["The moments are spins alone, and a site's is that within a sphere whose radius is about 0.4 of its atom's shortest bond.", "A label such as Rh1 counts that element's sites, in the structure's order.", "r²SCAN puts the magnetic metals Cr, Fe and Co too low in energy beside many of their compounds, so one that has been made can seem unstable, most of all where that element is among its competing phases.", "Plain r²SCAN's moments in the antiferromagnetic metals that we tested were about right where the measured ones are large, but 1 to 2 μB too high where those are about 2 μB or less. Plain r²SCAN also gives moments, small or large, to many metals that have no magnetic order."], "caution": "Some of these results are doubtful; see the notes after them.", "values": {"magnetic_order": "antiferromagnetic", "kind_of_order_is_decided_in_this_method": false, "net_moment_μB_per_formula_unit": 0.0, "site_moments_μB": {"Co": [2.11, -2.11], "Rh1": [0.46, -0.46], "Rh2": [0.08, -0.08]}, "list_of_orders": [{"order": "the ground state's order (spins opposed in none of the Co–Co pairs at 2.47 Å and all at 10.93 Å)", "energy_meV_per_magnetic_atom": -6.6}, {"order": "parallel spins", "energy_meV_per_magnetic_atom": 0}, {"order": "spins opposed in 1/6 of the Co–Co pairs at 2.47 Å and 1/6 at 10.93 Å", "energy_meV_per_magnetic_atom": 125}, {"order": "spins opposed in 1/6 of the Co–Co pairs at 2.47 Å and 5/6 at 10.93 Å", "energy_meV_per_magnetic_atom": 125}, {"order": "spins opposed in all of the Co–Co pairs at 2.47 Å and none at 10.93 Å", "energy_meV_per_magnetic_atom": 212}]}, "structure": {"cell": {"a": 2.652, "c": 12.775}, "sites": [["Co", "2d", "1/3", "2/3", 0.0759], ["Rh", "2c", 0, 0, 0.2388], ["Rh", "2d", "1/3", "2/3", 0.586]], "relaxed_in": "r²SCAN", "starting_structure": "a calculated one from the Alexandria database"}, "ground_state": {"method": "r²SCAN", "program": "dft", "energy_above_hull_meV_per_atom": 67}, "notes_on_the_results": {"notes": ["By their coarse meshes of k-points, the list's energies can be several meV off.", "The magnetic order is undecided, since the lowest states are too close to rank with confidence. One of them has a net moment of 2.4 μB per formula unit, and the values are for another. Spins are parallel out to 10.89 Å, and opposed in all of the Co–Co pairs at 10.94 Å and in none at 11.21 Å. The spins form (001) layers 1.9 to 10.8 Å apart, two up and two down.", "This is the lowest state found from 13 collinear starts. The list's distances and energies, per Co, are from rougher runs with fewer k-points, on the structure relaxed from parallel spins. With the two compared states relaxed and with the full k-points, this state lies 0.3 meV per Co below parallel spins. The list leaves out further states, from +204 up."]}}